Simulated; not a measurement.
{"formula": "SrAu2Sb2", "space_group": "P2_1/m", "property": "relaxed structure and formation energy", "method": {"name": "r²SCAN+rVV10", "program": "dft"}, "notes": ["A learned potential took the relaxation's first steps, and DFT finished it. No distortion of lower symmetry was looked for, except any that an order of spins or orbitals brings, so the crystal may be unstable against one.", "The values with spin–orbit coupling rest on a further run, with no atom moved. All the others leave it out.", "The hull is built from a list of measured and predicted phases of these elements, in the same method. Most of those were relaxed by a learned potential and then loosely by DFT, which in a few left the potential's cell as it was.", "In our tests the cohesive energies of 22 transition metals missed by 0.4 eV per atom on average, and a compound carries its elements' errors in proportion.", "The states at the Fermi level are averaged over about 0.1 eV.", "A label such as Au1 counts that element's sites, in the structure's order.", "The formation energy is relative to fcc Sr (ferromagnetic in r²SCAN+rVV10, unlike the real metal; the moments lower that metal by about 8 meV per Sr atom), fcc Au and rhombohedral Sb."], "values": {"formation_energy_eV_per_atom": -0.575, "energy_above_hull_meV_per_atom": 43, "cohesive_energy_eV_per_atom": 3.61, "band_gap_eV": 0.0, "states_at_fermi_level_per_eV_per_atom": 0.26, "unenhanced_sommerfeld_coefficient_mJ_per_K2_per_mol_of_atoms": 0.62, "density_g_per_cm3": 9.49, "volume_Å3_per_atom": 25.36, "magnetic_order": "none", "formation_energy_with_spin_orbit_eV_per_atom": -0.58, "band_gap_with_spin_orbit_eV": 0.0, "states_at_fermi_level_with_spin_orbit_per_eV_per_atom": 0.26, "dimensions_of_bonding": 3, "is_polar": false, "nearest_neighbours_Å": {"Au–Sb": 2.65, "Sr–Au": 3.27}, "neighbours": {"Sr": "7 Au at 3.27 to 3.73 Å and 8 Sb at 3.49 to 3.88 Å [1 more Sb at 4.17 Å]", "Au1": "5 Sb (1 at 2.65, 3 at 2.84 and 1 at 2.94 Å) and 4 Sr (2 at 3.49 and 2 at 3.73 Å)", "Au2": "4 Sb (2 at 2.79, 1 at 2.81 and 1 at 2.85 Å), 2 Au at 2.88 Å and 3 Sr (1 at 3.27 and 2 at 3.59 Å)", "Sb1": "5 Au at 2.65 to 2.85 Å and 4 Sr (2 at 3.49 and 2 at 3.72 Å) [1 more Sr at 4.17 Å]", "Sb2": "4 Au (3 at 2.84 and 1 at 2.94 Å), 4 Sb (2 at 3.31 and 2 at 3.40 Å) and 4 Sr (2 at 3.70, 1 at 3.80 and 1 at 3.88 Å) [distorted cuboctahedron]"}, "lowest_mixture_of_other_formulas": [{"formula": "SrAuSb", "space_group": "P6_3/mmc", "share_of_atoms": 0.6, "formation_energy_eV_per_atom": -1.002}, {"formula": "AuSb2", "space_group": "Pa-3", "share_of_atoms": 0.3, "formation_energy_eV_per_atom": -0.055, "structure_is_from": "the Materials Project"}, {"formula": "Au", "share_of_atoms": 0.1}], "energy_above_that_mixture_meV_per_atom": 43}, "structure": {"cell": {"a": 4.868, "b": 4.617, "c": 11.288, "beta": 91.14}, "sites": [["Sr", "2e", 0.2184, 0.25, 0.2408], ["Au", "2e", 0.2389, 0.25, 0.6419], ["Au", "2e", 0.8226, 0.25, 0.003], ["Sb", "2e", 0.3219, 0.25, 0.8749], ["Sb", "2e", 0.7444, 0.25, 0.5037]], "relaxed_in": "r²SCAN+rVV10", "before_relaxation": {"source": "a calculated one, made by putting other elements into a structure from the Materials Project or the Crystallography Open Database and relaxing it with the learned potential PET-OMat", "space_group": "P2_1/m", "cell": {"a": 4.931, "b": 4.692, "c": 11.432, "beta": 91.22}, "sites": [["Sr", "2e", 0.2174, 0.25, 0.241], ["Au", "2e", 0.2484, 0.25, 0.6409], ["Au", "2e", 0.8206, 0.25, 0.0027], ["Sb", "2e", 0.3197, 0.25, 0.8748], ["Sb", "2e", 0.7476, 0.25, 0.5044]]}}, "notes_on_the_results": {"notes": ["Another structure of this formula, one built by analogy with a form of SrCu₂Sb₂, in space group P4/nmm, lies 16 meV per atom above the crystal.", "The relaxed crystal is itself among the listed phases, one built by analogy.", "No lower state came from starting with parallel or opposed spins.", "Its electrons could fill whole bands, but these overlap the next by at least 1.64 eV."], "on_the_method": {"known_error": "On compounds with a large volume per atom in our tests, it missed measured formation enthalpies by 0.06 eV per atom and volumes by 1.7% on average. Its competing phases and elements may have used any of our builds. Put on one zero, their energies agreed within 0.13 meV per atom in nine of ten, but about one magnetic run in fifty ended in another state."}}, "run_times": {"relaxation_and_ground_state": ["The learned potential PET-MAD, first guess at the structure, which DFT may not use (10 atoms): 17 s on 4 vCPUs (AMD EPYC).", "r²SCAN+rVV10 single point, 2 runs (10 atoms): 15 s (40 k-points, spin-polarised) and 21 s (128 k-points, light settings) on 4 vCPUs (AMD EPYC).", "r²SCAN+rVV10 single point, 9 runs: from 9 s (10 atoms, 128 k-points, spin-polarised, light settings) to 32 s (20 atoms, 64 k-points, spin-polarised, light settings) on 16 vCPUs, summing to 2.5 min.", "r²SCAN+rVV10 relaxation (10 atoms, 144 k-points, 6 steps): 13 s on 16 vCPUs (AMD EPYC).", "r²SCAN+rVV10 single point with band energies (10 atoms, 192 k-points, bands at 254 k-points): 15 s on 16 vCPUs (AMD EPYC).", "r²SCAN+rVV10 single point with density of states (10 atoms, 96 k-points, 768-point k-mesh for the density of states): 23 s on 16 vCPUs (Intel Xeon).", "r²SCAN+rVV10+SOC single point with density of states (10 atoms, 96 k-points, 768-point k-mesh for the density of states): 62 s on 16 vCPUs (AMD EPYC).", "Together these used 74 vCPU-minutes."]}}